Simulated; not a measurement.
{"property": "local vibrational modes of a defect", "host": "germanium", "formula": "Ge", "defect": "N on a site of Ge paired with P on a site of Ge", "symbol": "N_Ge–P_Ge", "charge": "0", "space_group_of_the_host": "Fd-3m", "series": ["Local modes of N on a site of Ge paired with another defect, in germanium", "Local modes of N_Ge–P_Ge in germanium, by charge", "Local modes of N_Ge–P_Ge(0) across hosts"], "method": "Every value is calculated by DFT, and not measured, in the plane-wave PAW program VASP 6.6.1, and is in the meta-GGA r²SCAN unless it's under another method's name. The cell has 64 sites, on the measured lattice (at 298 K, doi:10.1107/S0021889875010965), with a shifted 2×2×2 k-mesh, a cutoff of 500 eV and the PAW files Ge_d, N_GW_new and P_GW. Each run began with a rough one in PBEsol. The form and spin that it starts from were the lowest at this charge in HSE06, in a search of many sites, shapes and spins in our DFT code, on an earlier build, in which this charge is stable for some Fermi levels. That leaves out states whose carrier spreads into the host's bands. Such a search misses a lower form in about 4% of cases. r²SCAN relaxed that start, and moved each light atom (N#2 and P#1) by ±0.02 Å along three axes. The other force constants began as the perfect supercell's in r²SCAN, with guessed springs for new bonds. Those that a local mode needs were then calculated, by further moves along it, until at least 95% of it lay along calculated moves. That analysis is by our own code. To compare methods, r²SCAN, the screened hybrid HSE06 and the GGAs PBEsol and RPBE were each set to relax the defect in a cell of 64 sites with one k-point, and to move it there along the highest of those modes, up to three (only the highest of a degenerate set), allowing for a small change in their shape. All keep that one lattice. Each method's own would change its values. There is no dispersion term, spin–orbit coupling, temperature or zero-point expansion of the lattice.", "lab_check": "For modes of heavier atoms, r²SCAN passed a check against 45 measured lines in semiconductors, with none in an oxide. It found no mode for one. Its harmonic values of the rest were 2.0% off on average and 9% at worst, and its changes between defects in one host were 8% off, with the right sign in 269 of the 270 that were over 3%. HSE06 was about 2% off, and PBEsol and RPBE 3 to 4% too low. Over both H and heavier atoms, 45 isotope shifts were 4.6% off. Most of the measured lines were read in abstracts, reviews and tables, and no mode in a gap of the host's bands was among them.", "known_error": "No larger cell was tried in this host. In silicon, a cell of this size with this k-mesh mostly gave wavenumbers up to 3% lower than one of 216 sites, and another structure for H beside Pt or Ag. Harder PAW files at 950 eV changed 115 defects' modes by 0.5% on average and 7% at most. Moving every atom changed three defects' by at most 0.2%. A mode near a band's edge can count as local in one cell and not in another, and one can be missed if it's weakly localised, above all in a gap, or if it lies mostly on a displaced neighbour. Under 1,000 cm⁻¹ HSE06's values, which come from its forces, are now and then rough. ", "definitions": "A local mode here lies outside the perfect crystal's phonon bands (over 1% above their top, or in a gap and 2.5% clear of them), and has at least 30% of its kinetic energy on the light atoms and their neighbours. The defect's other atoms may have modes of their own, which are given apart, and only where they were calculated and lie over 2% above the bands. The point group is that of the atoms within about 3 Å of the defect, to 0.05 Å. Modes that it makes degenerate are given as one, at their mean, since the cell's shape and its k-points can split them, and can lower the point group too. Wavenumbers are harmonic unless they're called anharmonic, and are for each element's commonest isotope. Whether a mode shows in infrared absorption or Raman scattering isn't calculated. A light atom's force constants and own wavenumbers are with every other atom held, along its three principal axes, and aren't lines of a spectrum. Its quartiles are those of the wavenumbers among which its kinetic energy along that axis is shared once all atoms move. Inside the host's bands these are rough, since they rest mostly on the perfect crystal's force constants, and are no sharp lines. A small v is a vacancy.", "structure_in_r²SCAN": {"shape": "One P lies on a 4-fold site of Ge, with 3 Ge at 2.37 Å. One N lies 0.76 Å from a 4-fold site of Ge, with 3 Ge at 1.94 Å. Those two atoms are 3.23 Å apart.", "point_group": "C3v", "atoms_Å": {"P#1": "0.000 0.000 0.000", "N#2": "-1.862 -1.863 -1.864", "Ge#3": "-0.356 -2.728 -2.728", "Ge#4": "-2.727 -0.356 -2.728", "Ge#5": "-2.727 -2.727 -0.356", "Ge#6": "1.406 1.406 -1.283", "Ge#7": "-1.283 1.406 1.406", "Ge#8": "1.406 -1.283 1.405"}, "largest_force_left_eV/Å": 0.005}, "electrons_in_r²SCAN": {"net_spin_μB": 0, "least_gap_within_one_spin_at_the_k_point_eV": 0.47, "energies_of_other_net_spins_above_it_unrelaxed_with_64_sites_and_one_k_point_eV": {"2 μB": 0.71}}, "top_of_the_host's_phonon_bands_in_r²SCAN": "297 cm⁻¹, from the force constants of a perfect cell of 216 sites.", "local_modes": [{"r²SCAN_wavenumber_cm⁻¹": 577, "degeneracy": 2, "split_in_this_cell_into_cm⁻¹": [577, 576], "lies": "94% above the host's phonon bands", "shares_of_its_kinetic_energy": {"N#2": 0.92, "Ge#3": 0.03, "Ge#4": 0.03, "Ge#5": 0.03}, "isotopes_in_r²SCAN": [{"change": "¹⁵N in place of ¹⁴N at N#2", "wavenumber_cm⁻¹": 559, "shift_cm⁻¹": -18.0}], "by_method_with_64_sites_and_one_k_point_cm⁻¹": {"r²SCAN": 592, "HSE06": 610, "PBEsol": 579, "RPBE": 573, "r²SCAN with harder PAW files at 950 eV": 593}, "methods'_range_as_%_of_their_mean": 6.2}, {"r²SCAN_wavenumber_cm⁻¹": 345, "degeneracy": 2, "split_in_this_cell_into_cm⁻¹": [345, 345], "lies": "16% above the host's phonon bands", "shares_of_its_kinetic_energy": {"P#1": 0.74, "Ge#6": 0.08, "Ge#7": 0.08, "Ge#8": 0.08}, "by_method_with_64_sites_and_one_k_point_cm⁻¹": {"r²SCAN": 349, "HSE06": 361, "PBEsol": 343, "RPBE": 351, "r²SCAN with harder PAW files at 950 eV": 353}, "methods'_range_as_%_of_their_mean": 5.1}, {"r²SCAN_wavenumber_cm⁻¹": 300, "degeneracy": 1, "lies": "1% above the host's phonon bands", "shares_of_its_kinetic_energy": {"P#1": 0.16, "Ge#6": 0.07, "Ge#7": 0.07, "Ge#8": 0.07, "N#2": 0.03}, "moves_for_a_longest_of_1": {"P#1": "-0.58 -0.57 -0.58", "N#2": "0.36 0.36 0.36", "Ge#3": "-0.04 -0.07 -0.08", "Ge#4": "-0.08 -0.04 -0.08", "Ge#5": "-0.08 -0.07 -0.04", "Ge#6": "0.30 0.30 0.10", "Ge#7": "0.10 0.30 0.30", "Ge#8": "0.30 0.10 0.30"}, "changes_of_bonds_with_those_moves": {"P#1–Ge#7": 0.67, "P#1–Ge#8": 0.68, "P#1–Ge#6": 0.67}, "isotopes_in_r²SCAN": [{"change": "¹⁵N in place of ¹⁴N at N#2", "no_value": "It then mixes with other modes, or no longer counts as local."}], "by_method_with_64_sites_and_one_k_point_cm⁻¹": {"r²SCAN": 303, "HSE06": 311, "PBEsol": 295, "RPBE": 303, "r²SCAN with harder PAW files at 950 eV": 304}, "methods'_range_as_%_of_their_mean": 5.0}], "light_atoms_in_r²SCAN": [{"atom": "N#2", "neighbours_Å": {"Ge#3": 1.94, "Ge#4": 1.94, "Ge#5": 1.941}, "principal_axes": [{"axis": "0.69 -0.72 0.03", "force_constant_eV/Å²": 15.9, "own_wavenumber_cm⁻¹": 556, "quartiles_cm⁻¹": [580, 580, 580]}, {"axis": "0.44 0.38 -0.82", "force_constant_eV/Å²": 15.8, "own_wavenumber_cm⁻¹": 555, "quartiles_cm⁻¹": [580, 580, 580]}, {"axis": "-0.58 -0.58 -0.58", "force_constant_eV/Å²": 2.78, "own_wavenumber_cm⁻¹": 233, "quartiles_cm⁻¹": [200, 240, 250]}]}, {"atom": "P#1", "neighbours_Å": {"Ge#7": 2.366, "Ge#8": 2.366, "Ge#6": 2.366}, "principal_axes": [{"axis": "0.81 -0.37 -0.45", "force_constant_eV/Å²": 10.8, "own_wavenumber_cm⁻¹": 307, "quartiles_cm⁻¹": [280, 350, 350]}, {"axis": "0.04 -0.73 0.68", "force_constant_eV/Å²": 10.8, "own_wavenumber_cm⁻¹": 307, "quartiles_cm⁻¹": [280, 350, 350]}, {"axis": "0.58 0.58 0.58", "force_constant_eV/Å²": 6.4, "own_wavenumber_cm⁻¹": 237, "quartiles_cm⁻¹": [170, 250, 290]}]}], "bonds_by_method_with_64_sites_and_one_k_point_Å": {"mean from N#2 to Ge#3, Ge#4 and Ge#5": {"r²SCAN": 1.945, "HSE06": 1.934, "PBEsol": 1.942, "RPBE": 1.954, "r²SCAN with harder PAW files at 950 eV": 1.944}, "mean from P#1 to Ge#7, Ge#8 and Ge#6": {"r²SCAN": 2.365, "HSE06": 2.36, "PBEsol": 2.368, "RPBE": 2.367, "r²SCAN with harder PAW files at 950 eV": 2.365}}, "host_crystal": {"primitive_cell_Å": ["0.0000 2.8289 -2.8289", "-2.8285 -2.8288 0.0000", "0.0000 2.8289 2.8289"], "supercell_matrices": {"64 sites": [[2, 4, 2], [2, 0, 2], [2, 0, -2]]}}, "run_times": ["r²SCAN relaxation, force constants and local modes, in VASP, in the small cell, on a 2×2×2 k-mesh (64 atoms): 7,611 s on 32 vCPUs (AMD EPYC).", "r²SCAN relaxation and displacements, in VASP, in the small cell (64 atoms): 1,390 s on 16 vCPUs (AMD EPYC).", "HSE06 relaxation and displacements, in VASP, in the small cell (64 atoms): 5,794 s on 32 vCPUs (AMD EPYC).", "PBEsol relaxation and displacements, in VASP, in the small cell (64 atoms): 811 s on 16 vCPUs (AMD EPYC).", "RPBE relaxation and displacements, in VASP, in the small cell (64 atoms): 959 s on 16 vCPUs (Intel Xeon).", "r²SCAN relaxation and displacements, in VASP, in the small cell, with harder PAW files at 950 eV (64 atoms): 5,865 s on 16 vCPUs (Intel Xeon).", "r²SCAN single point at another spin, in VASP, in the small cell (64 atoms): 206 s on 32 vCPUs (AMD EPYC)."]}